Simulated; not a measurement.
{"formula": "RhPdPtCu", "space_group": "P4mm", "property": "orbital make-up of the electronic states", "method": {"name": "r²SCAN, with Löwdin's projections of the states", "program": "our DFT code", "known_error": "In our tests on 61 crystals, our DFT code and VASP agreed within 0.05 eV on a centre and 1 point on a share nine times in ten, but another choice of orbitals often changes a share by 10 to 60% of itself, and typically moves a centre by 0.1 eV, or by 0.3 for an early metal's d and 0.7 for a metal's p."}, "notes": ["Our DFT code projects the states on free atoms' orbitals, made orthogonal by Löwdin's method, and our own script averages over energy, so counts and shares are approximate.", "A shell's centre is the mean energy of the middle 80% of its filled states, over all its element's atoms, and its marks are the means around their 10% and 90% points. Its count includes its share of the bonds, so a formally empty shell has one too.", "Energies are from the Fermi level, and states are counted down to −12 eV. A shell may have gaps between its marks, so its centre is a mean and needn't be a level. Weight in a distant band can pull a mark far out, and the centre too.", "Densities of states are of both spins, and are converged to about 5%, except beside narrow peaks and in dips. Those at the Fermi level are averaged over about 0.1 eV, so beside a steep edge they take in its tail.", "The rest of the states lies in shells that aren't named, such as most elements' outer s, or in no orbital, as between the atoms. Most metals' empty p shells aren't projected on, so their neighbours' counts and shares take in part of that weight.", "These states are calculated without spin–orbit coupling, which would split Pt 5d.", "The remaining notes are on the crystal's structure and ground state.", "The magnetic orders were compared without spin–orbit coupling, which is strong on Rh, and can change which is lowest.", "r²SCAN can give a metal moments that are too large, or that the real one lacks, and can choose the wrong order."], "structure": {"cell": {"a": 2.742, "c": 7.445}, "sites": [["Rh", "1a", 0, 0, 0], ["Pd", "1b", 0.5, 0.5, 0.2608], ["Pt", "1b", 0.5, 0.5, 0.7402], ["Cu", "1a", 0, 0, 0.4996]], "relaxed_in": "r²SCAN", "starting_structure": "a calculated one from the Alexandria database"}, "values": {"filled_shells": {"Rh 4d": {"electrons_per_atom": 8.1, "centre_eV": -2.76, "lower_mark_eV": -5.4, "upper_mark_eV": -0.5}, "Pd 4d": {"electrons_per_atom": 9.3, "centre_eV": -2.93, "lower_mark_eV": -4.9, "upper_mark_eV": -0.8}, "Pt 5d": {"electrons_per_atom": 9.0, "centre_eV": -3.48, "lower_mark_eV": -5.8, "upper_mark_eV": -0.8}, "Cu 3d": {"electrons_per_atom": 9.7, "centre_eV": -2.36, "lower_mark_eV": -4.1, "upper_mark_eV": -1.0}}, "states_at_the_fermi_level_per_eV_per_atom": 0.6, "mean_states_per_eV_per_atom_in_ranges_from_the_fermi_level": {"−1.5 to 0 eV": 1.46, "−0.3 to 0 eV": 0.86, "0 to 0.3 eV": 0.76, "0 to 1.5 eV": 0.55}, "shares_at_the_fermi_level_percent": {"Rh 4d": 42, "Pt 5d": 19, "Pd 4d": 19, "Cu 3d": 8, "the rest": 12}, "states_at_the_fermi_level_per_eV_per_atom_of_its_element": {"Rh 4d": 1.01, "Pd 4d": 0.46, "Pt 5d": 0.46, "Cu 3d": 0.2}}, "ground_state": {"method": "r²SCAN", "program": "our DFT code", "energy_above_hull_meV_per_atom": 45, "magnetic_order": "ferromagnetic"}, "notes_on_the_results": {"notes": ["Within 1.5 eV of the Fermi level the density of states, per eV and atom and averaged over about 0.1 eV, is highest (1.80) at −1.40 eV. Within 1.5 eV of the Fermi level it is lowest (0.26) at the upper end of that range."]}, "run_times": {"this_property": ["Our DFT code, r²SCAN single point with density of states (4 atoms, 845 k-points, 5,184-point k-mesh for the density of states, spin-polarised): 92 s on 4 vCPUs (Intel Xeon)."]}}